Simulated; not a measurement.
{"formula": "Nb2O5", "space_group": "C2/c", "property": "a dopant's or impurity's charge states, levels and formation energy", "of": {"defect": "interstitial H"}, "series": ["Guests between the atoms in Nb2O5 (C2/c)", "H between the atoms in different crystals"], "results": {"r²SCAN": {"method": {"name": "r²SCAN supercell at one k-point, searched from several starting structures in PBEsol, corrected for its size, and set against HSE06's band edges, with the energies of the states that are stable or nearly so from a larger supercell of 168 atoms", "program": "VASP 6.6.1 for the supercells and the alignment of the band edges, and our DFT code for the host's permittivities, gap in HSE06 and competing phases, with our own scripts for the search, the relaxations and the size correction", "known_error": "As it's run here, this method wasn't tested against measurement for this sort of defect. Formation energies were checked only for 8 interstitial 3d metals in Si, and were 0.43 eV (16%) from measured ones on average, and mostly too low.", "formation_energies": "They are VASP's, all raised by 0.06 eV, which is our DFT code's difference from it on single points at a charge of +1, each with its own elements. That is because VASP's PAW files here are lighter."}, "values": {"host_band_gap_in_HSE06_eV": 4.06, "stable_charges": [1, 0], "further_charges_may_be_stable": true, "transition_levels": [{"charges": "+1/0", "rests_on": "the carrier's orbital in the distorted cell without it, which avoids self-interaction", "above_valence_band_eV": 3.54, "below_conduction_band_eV": 0.52, "kind": "electron localised at the defect"}], "formation_energy_with_fermi_level_at_valence_band_top_eV": {"+1": -2.52, "0": 1.02}, "formation_energy_with_fermi_level_in_mid_gap_eV": -0.49, "growth_for_these_energies": {"favours_the_defect": "most", "chemical_potentials_from_elements_at_0_K_eV": {"H": -0.71}, "in_equilibrium_with": ["H₂ gas at 1000 K and 1 bar"]}, "unpaired_electrons": {"+1": 0, "0": 1}, "capture_of_a_carrier": {"charge_before": 0, "captures": "hole", "zero_phonon_line_eV": 3.54, "relaxation_energy_eV": 0.55, "mean_phonon_energy_meV": 93, "huang_rhys_factor": 5.9, "classical_barrier_to_nonradiative_capture_eV": 4.06, "emission_peak_if_radiative_eV": 2.99, "emission_width_at_300_K_eV": 0.55}}, "bader_charges": {"method": "Bader's partition of r²SCAN's density in our DFT code, on VASP's structures and spins, in units of e. They are usually much smaller than formal charges.", "by_the_cell's_charge": {"+1": {"guest": 0.63, "nearest_neighbours": [{"element": "O", "count": 1, "mean_charge": -1.24, "in_the_perfect_crystal": -1.08}]}}}, "second_code": {"method": "Our DFT code repeated the stable states in r²SCAN as single points on VASP's structures and spins, with its own PAW files and its own energies of the elements. It then searched each for a lower electronic state, with the spin free and the atoms held. The structures, the band edges, any change in a larger supercell and any hydrogen-like estimate are taken from the first calculation, so those aren't checked. For a localised carrier only the closed shell at its structure was repeated, since its energy is taken from that.", "levels_above_valence_band": {"(+1/0)": {"VASP_eV": 3.54, "dft_eV": 3.57, "difference_as_percent_of_the_gap": 0.7}}, "formation_energy_from_the_elements_in_mid_gap": {"VASP_eV": -1.26, "dft_eV": -1.2, "difference_as_percent": 4.9}, "search_by_charge": {"+1": "It found no state more than 0.05 eV lower."}}}, "HSE06": {"method": {"name": "HSE06 supercell at one k-point, with the atoms relaxed from where r²SCAN left them after a search in PBEsol, and corrected for its size, with r²SCAN's changes of energy in a larger supercell of 168 atoms", "program": "Our DFT code, after the semilocal runs in VASP 6.6.1, with our own scripts for the search, the relaxations and the size correction", "known_error": "As it's run here, this method wasn't tested against measurement for this sort of defect."}, "values": {"host_band_gap_eV": 4.08, "stable_charges": [1, 0], "further_charges_may_be_stable": true, "transition_levels": [{"charges": "+1/0", "above_valence_band_eV": 3.64, "below_conduction_band_eV": 0.44}], "capture_of_a_carrier": {"charge_before": 0, "captures": "hole", "zero_phonon_line_eV": 3.64, "relaxation_energy_eV": 0.76, "mean_phonon_energy_meV": 93, "huang_rhys_factor": 8.1, "classical_barrier_to_nonradiative_capture_eV": 2.73, "emission_peak_if_radiative_eV": 2.88, "emission_width_at_300_K_eV": 0.64}}}, "DD-RSH-CAM": {"method": {"name": "DD-RSH-CAM supercell at one k-point, with the atoms relaxed from where r²SCAN left them after a search in PBEsol, and corrected for its size, with r²SCAN's changes of energy in a larger supercell of 168 atoms", "program": "Our DFT code, after the semilocal runs in VASP 6.6.1, with our own scripts for the search, the relaxations and the size correction", "known_error": "As it's run here, this method wasn't tested against measurement for this sort of defect."}, "values": {"host_band_gap_eV": 4.82, "stable_charges": [1, 0, -1], "further_charges_may_be_stable": true, "transition_levels": [{"charges": "+1/0", "above_valence_band_eV": 4.07, "below_conduction_band_eV": 0.74}, {"charges": "0/-1", "above_valence_band_eV": 4.62, "below_conduction_band_eV": 0.19}], "capture_of_a_carrier": {"charge_before": 0, "captures": "hole", "zero_phonon_line_eV": 4.07, "relaxation_energy_eV": 0.89, "mean_phonon_energy_meV": 94, "huang_rhys_factor": 9.5, "classical_barrier_to_nonradiative_capture_eV": 2.84, "emission_peak_if_radiative_eV": 3.18, "emission_width_at_300_K_eV": 0.7}}}}, "agreement": "The functionals r²SCAN, HSE06 and DD-RSH-CAM agree that this defect can turn positive (a donor level), but not on whether it can also turn negative (an acceptor level): in r²SCAN and HSE06 it is stable at a charge of +1 and 0; in DD-RSH-CAM at +1, 0 and −1. A level counts here however deep it is, and needn't dope the crystal. In HSE06 a state at a disputed charge isn't counted, so that difference may not be real. Further charges may be stable in each. The one level that can be compared is (+1/0): r²SCAN, HSE06 and DD-RSH-CAM put it 87%, 89% and 84% of the way up their gaps, and differ by 5% of the gap. These results aren't independent: the hybrids start from r²SCAN's structures and spins, or from each other's, and try no other charge, and r²SCAN takes HSE06's band edges.", "formation_energy_from_the_elements_in_mid_gap": {"about": "The guest comes from its element at 0 K, and any atom that it replaces returns to its own, so no compound limits their chemical potentials. The Fermi level is in the middle of HSE06's gap, and each method has its own lowest charge there. The elements have r²SCAN's structures and magnetic orders in each method, but for weak moments and moves worth under 0.05 eV, and any change that r²SCAN found in a larger supercell is added in each. Unless it's noted otherwise, the r²SCAN and rev-vdW-DF2 values are VASP's, shifted by our DFT code's difference from it on single points in r²SCAN. The HSE06 value comes from the same code and supercells as its levels, with no dispersion forces. The rev-vdW-DF2 value comes from single points in VASP on r²SCAN's structures and spins, at each charge within 0.5 eV of the lowest in r²SCAN. HSE06's and rev-vdW-DF2's formation energies haven't been checked against measurements.", "r²SCAN": {"program": "VASP, shifted towards our DFT code", "charge": 1, "energy_eV": -1.2}, "HSE06": {"program": "our DFT code", "charge": 1, "energy_eV": -1.27, "by_charge_with_fermi_level_at_valence_band_top_eV": {"+1": -3.31, "0": 0.33}}, "rev-vdW-DF2": {"program": "VASP, shifted towards our DFT code", "charge": 1, "energy_eV": -1.07}, "agreement": {"on_the_sign": "they agree", "spread_eV": 0.2, "spread_as_percent_of_the_mean_size": 17}}, "explaining_quantities": {"about": "These are for the first supercell, and the charges that came out stable, except those whose energy is only an estimate. Each functional relaxes from the last one's structure, and stops once it's predicted to gain under 8 meV more (16 in r²SCAN, after its first step), so distances may be a few hundredths of an Å off its own minimum, or still the last one's. One k-point can split bonds that should be equal, by as much as 6% for a soft centre in a narrow gap, and so a splitting of that size doesn't show a real distortion. A guest's move off its site may be false too. Orbitals are Kohn–Sham ones at the supercell's one k-point, which misses the band edges, and count from that functional's own valence-band top with no correction for the cell's charge, so they aren't transition levels. The nearest atoms needn't all be bonded.", "host_band_edges_on_r²SCAN's_structure_with_the_mean_potentials_aligned": {"r²SCAN": {"valence_band_top_eV": 0.0, "conduction_band_bottom_eV": 3.01}, "HSE06": {"valence_band_top_eV": -0.7, "conduction_band_bottom_eV": 3.36}}, "host_static_permittivity_in_r²SCAN_principal_values": [17.1, 30.3, 58.0], "r²SCAN": {"moments_and_shares": "within VASP's atomic spheres", "by_charge": {"+1": {"nearest_atoms_Å": {"O": [0.97, 1.99, 2.32], "Nb": [2.53]}, "largest_move_of_a_host_atom_Å": 0.18, "the_cell's_moment_μB": 0, "highest_filled_orbital": {"eV": -0.13, "percent_on_the_guest": 0}, "lowest_empty_orbital": {"eV": 3.04, "percent_on_the_guest": 0}}, "0": {"nearest_atoms_Å": {"O": [0.98, 1.98, 2.24], "Nb": [2.55]}, "largest_move_of_a_host_atom_Å": 0.24, "percent_of_the_trapped_carrier_on_the_guest": 1}}}, "HSE06": {"moments_and_shares": "Hirshfeld's and Voronoi's, in our DFT code", "by_charge": {"+1": {"nearest_atoms_Å": {"O": [0.97, 2.15, 2.41], "Nb": [2.5]}, "largest_move_of_a_host_atom_Å": 0.21, "the_cell's_moment_μB": 0, "highest_filled_orbital": {"eV": -0.16, "percent_on_the_guest": 0}, "lowest_empty_orbital": {"eV": 4.22, "percent_on_the_guest": 0}}, "0": {"nearest_atoms_Å": {"O": [0.97, 2.21, 2.27], "Nb": [2.56]}, "largest_move_of_a_host_atom_Å": 0.25, "the_cell's_moment_μB": 1, "moment_on_the_guest_μB": 0.01, "highest_filled_orbital": {"eV": 3.05, "percent_on_the_guest": 1}, "lowest_empty_orbital": {"eV": 4.28, "percent_on_the_guest": 0}}}}, "DD-RSH-CAM": {"moments_and_shares": "Hirshfeld's and Voronoi's, in our DFT code", "by_charge": {"+1": {"nearest_atoms_Å": {"O": [0.96, 2.21, 2.46], "Nb": [2.49]}, "largest_move_of_a_host_atom_Å": 0.21, "the_cell's_moment_μB": 0, "highest_filled_orbital": {"eV": -0.16, "percent_on_the_guest": 0}, "lowest_empty_orbital": {"eV": 4.99, "percent_on_the_guest": 0}}, "0": {"nearest_atoms_Å": {"O": [0.96, 2.26, 2.31], "Nb": [2.55]}, "largest_move_of_a_host_atom_Å": 0.27, "the_cell's_moment_μB": 1, "moment_on_the_guest_μB": 0.01, "highest_filled_orbital": {"eV": 3.04, "percent_on_the_guest": 1}, "lowest_empty_orbital": {"eV": 5.05, "percent_on_the_guest": 0}}, "-1": {"nearest_atoms_Å": {"O": [0.96, 2.27, 2.31], "Nb": [2.55]}, "largest_move_of_a_host_atom_Å": 0.26, "the_cell's_moment_μB": 0, "highest_filled_orbital": {"eV": 3.58, "percent_on_the_guest": 0}, "lowest_empty_orbital": {"eV": 5.06, "percent_on_the_guest": 0}}}}}, "structure": {"host": {"relaxed_in": "r²SCAN", "relaxed_by": "our DFT code", "cell": {"a": 12.795, "b": 4.893, "c": 5.577, "beta": 104.55}, "sites": [["Nb", "8f", 0.1403, 0.2423, 0.2512], ["O", "4e", 0, 0.1056, 0.25], ["O", "8f", 0.1099, 0.4453, 0.9734], ["O", "8f", 0.2055, 0.07, 0.6279]], "starting_structure": "a measured one from the Crystallography Open Database"}, "defect_in_r²SCAN": {"supercell_vectors_Å": [[6.397, -7.339, 0.03], [-7.823, -2.446, 5.362], [-4.971, -7.339, -5.421]], "the_16_nearest_atoms_from_the_guest_by_charge_Å": {"+1": [["O", 0.48, -0.56, 0.64], ["O", -0.47, 1.89, -0.42], ["O", -1.55, -0.66, -1.59], ["Nb", 0.59, 0.4, 2.42], ["O", 1.29, -1.22, -1.93], ["Nb", 1.32, -2.28, -0.44], ["O", -1.19, 1.03, 2.24], ["O", 2.31, 1.14, -1.08], ["O", -2.28, -1.22, 1.08], ["O", 1.59, 1.86, 1.64], ["O", -0.49, -2.94, -0.44], ["Nb", 1.31, 2.72, -0.43], ["Nb", -2.29, -2.24, -0.44], ["O", 0.21, 1.04, -3.13], ["O", 3.06, -1.31, 0.25], ["O", -3.3, 1.13, 0.2]], "0": [["O", 0.51, -0.54, 0.63], ["O", -0.42, 1.9, -0.38], ["O", -1.48, -0.67, -1.54], ["Nb", 0.65, 0.4, 2.44], ["O", 1.34, -1.24, -1.92], ["Nb", 1.37, -2.26, -0.4], ["O", -1.18, 1.03, 2.3], ["O", -2.23, -1.24, 1.12], ["O", 2.36, 1.13, -1.05], ["O", -0.43, -2.95, -0.4], ["O", 1.69, 1.87, 1.66], ["Nb", 1.37, 2.69, -0.39], ["Nb", -2.23, -2.25, -0.4], ["O", 0.27, 1.02, -3.09], ["O", 3.12, -1.3, 0.29], ["O", -3.24, 1.12, 0.24]]}}}, "notes": {"on all the methods": ["Charges from +1 to −1 were calculated, in a supercell of 70 atoms whose images lie 9.7 Å apart. There, at one mean-value k-point, away from Γ, VASP relaxed 60 defect structures with PBEsol, and then, with r²SCAN, the best at each charge that the defect held. A relaxation stops, often at its first step in the second functional, once it is predicted to gain under 4 meV more in the first or 8 meV in the second (16 after its first step), and that gain is counted. One that runs out of steps may have up to 50 meV left. The size correction (after Kumagai and Oba) uses a static permittivity of 17 to 58 by axis. Of the structures in PBEsol, 36 began from random places, at charges of +1, 0 and −1, and 19 of these came to no usable end. Where PBEsol left other forms near the best there, the lowest few were relaxed in r²SCAN too. That stage, with its finds carried to nearby charges, lowered the first supercell's own state by 0.09 eV at +1.", "Only its likeliest places and some random ones were calculated, so a lower one may have been missed.", "Only the nearest neighbours are listed, so longer bonds may be left out.", "Every value leaves out spin–orbit coupling, which in r²SCAN hardly changes the host's gap.", "The host was relaxed with its symmetry kept. On a coarser k-mesh that both codes took, VASP's gap with the supercell's PAW files differs from our DFT code's in HSE06 by −0.085 eV (−2.1%), and in DD-RSH-CAM by −0.088 eV (−1.8%). The conduction-band bottom is set by our DFT code's gap, so depths below it from VASP's cells would change by as much against VASP's own.", "DD-RSH-CAM's share of exact exchange comes from the electronic permittivity in r²SCAN, and wasn't made self-consistent. Fitted to the screening in the random-phase approximation on r²SCAN's bands, its inverse range is 1.41 Å⁻¹.", "The search can still miss a lower structure. In 91 settled defects of a random sample, twelve further random starting structures at each charge that they held lowered the least energy at some Fermi level by over 0.1 eV in 11, in r²SCAN's first supercell. The median of those falls was 0.4 eV (17% of the gap), and the largest 1.9 eV. Counting unstable charges too, 27 of 424 states fell by over 0.1 eV. This record's values include no such further random structures.", "At a charge of +1, the stage with random starts replaced the search's earlier state, for a gain of under 0.5 eV. That earlier state didn't go on to any larger supercell or hybrid, where it could be the lower. ", "To scale any error here, 0.1 eV is 2.5% of this crystal's gap in HSE06. The tests and other runs of ours that the methods' notes cite mostly used earlier builds of the programs."], "on r²SCAN": ["Aligned by the mean electrostatic potential, HSE06's valence-band top lies 0.70 eV below r²SCAN's, and its conduction-band bottom 0.35 eV above r²SCAN's, whose gap is 3.01 eV with the supercell's settings. Unless it is said below, a deep level stays put while those edges move, so its depth changes by that edge's shift.", "With r²SCAN, VASP also relaxed the states that are stable or nearly so in a larger supercell, of 168 atoms whose images lie 12.8 Å apart, and corrected them likewise. That changed their energies by +0.02 eV at +1 and −0.05 eV at 0 with the electron trapped. The results include those changes, while the structures and the relaxation that follows a capture are the first cell's. Any other charge takes the change of the nearest one that was repeated without a trapped carrier. Counting from the valence-band top, the first cell alone gave (+1/0) at 3.61 eV.", "At the level (+1/0) the electron is localised on a single Nb (one with 6 O neighbours). Its energy is taken from the orbital that it fills, in the distorted cell with that orbital empty, since r²SCAN would spread it out, and moves with the conduction-band bottom from r²SCAN to HSE06. It isn't known whether the defect can turn negative, since no starting structure put a second electron into the first one's distortion.", "At a charge of +1, it has 1 O at 0.97 Å. At a charge of 0 the defect has the localised electron. 62% of its orbital is on one Nb, with 10% on another Nb nearby. The first Nb's 6 bonds to O, of 1.89 to 2.10 Å, lengthen by between 0.01 and 0.08 Å.", "At a charge of 0 the defect can capture a hole from the valence-band top, which frees 3.54 eV. The atoms then move, by 1.1 amu^½ Å in mass-weighted distance, and give 0.55 eV to phonons, so the emission peaks at 2.99 eV. Of that relaxation, 0.26 eV is the correction for the cell's size, mostly for the ions' polarisation beyond it. The motion and its forces are only those within the cell. By the forces that set off that motion, the phonons' mean energy is 93 meV, and so the Huang–Rhys factor is 5.9. That makes the band 0.53 eV wide at half its height in the cold, and 0.55 eV at 300 K. The two states' parabolas cross 4.1 eV up, which is the classical barrier to capture without light. Any error in HSE06's gap passes into these energies. Stiff modes rule the phonons' mean energy, so the Huang–Rhys factor is a lower bound. The hole is taken from its band's edge, though by this method it first traps itself in this crystal, by 0.42 eV, which would lower the zero-phonon line by as much. In our tests of an earlier version of this method in GaN, emission peaks were 0.15 to 0.9 eV too low, or 4 to 26% of its gap.", "H₂ is taken as no richer than at 1000 K and 1 bar, and all else is at 0 K. With the Fermi level less than 2.52 eV above the valence-band top its energy is below zero, so it would form until it had pushed the Fermi level back.", "In such a compound of Nb, HSE06's gap may be too wide as well as too narrow, and the levels' depths err with it. The edges' error also passes into the formation energies of charged states, and of those with a shallow or localised carrier.", "The chemical potentials rest on energies at 0 K in r²SCAN, by our DFT code, of the elements, the host and any competing phases, each relaxed within its symmetry and searched for lower magnetic states in small cells. Those phases were picked from lists of known and predicted crystals by earlier calculations and learned potentials' estimates, so one may have been missed. Unmeasured cells that seem to be only the host with a little of the guest weren't counted."], "on HSE06": ["Our DFT code then relaxed the perfect cell and four of the defect's structures in HSE06, on the same lattice. The perfect cell's atoms moved by up to 0.11 Å, which gained 1.05 eV, and the defect's structures were given the same moves beforehand. The valence-band top and the gap of 4.08 eV are HSE06's by our DFT code for the crystal's own cell, whose atoms were relaxed likewise, but on a k-mesh and with its symmetry kept. That widened the gap by 0.02 eV.", "At each structure's end our DFT code searched for a lower electronic state, with the net spin free. The atoms were held in that search, so it can miss a state that is lower only once they have moved. For the states that count it found none more than 0.03 eV lower.", "With r²SCAN, VASP also relaxed the states that are stable or nearly so in a larger supercell, of 168 atoms whose images lie 12.8 Å apart, and corrected them likewise. That changed their energies by +0.02 eV at +1 and −0.05 eV at 0. HSE06 wasn't run in that cell, and its energies at those charges are given the same changes. Any other charge takes the change of the nearest one that was repeated without a trapped carrier. Where its own electron is spread and not trapped, that state takes the change of the one without it.", "As the Fermi level rises through the gap, the defect's charge goes from +1 to 0. (+1/0) lies 3.64 eV above the valence-band top and 0.44 eV below the conduction-band bottom. No negative state was found to be stable in the gap (but no starting structure put a second electron into the first one's distortion).", "Counting from the valence-band top, the study from r²SCAN's energies, in HSE06's gap of 4.06 eV on r²SCAN's structure, has (+1/0) at 3.54 eV. That study's energy at a charge of 0 isn't plain r²SCAN's, whose self-interaction tends to spread a carrier. The trapped electron's energy is taken from its orbital, as calculated in the same structure without that carrier.", "At a charge of +1, it has 1 O at 0.97 Å. At a charge of 0, with one unpaired electron and 69% of the atoms' spin on one Nb, it has 1 O at 0.97 Å.", "The defect's own relaxation in HSE06 gained 0.13 eV at +1 and 0.21 eV at 0. With self-interaction taken out, the study in r²SCAN traps an electron 0.52 eV from the conduction-band bottom, at a charge of 0. Methods can differ by half an eV or more on such a carrier, even on one structure.", "From H₂ gas at 1000 K and 1 bar, whatever else that would form, H⁺ costs −2.60 eV with the Fermi level at the valence-band top.", "At a charge of 0 the defect can capture a hole from the valence-band top, which frees 3.64 eV. The atoms then move, by 1.2 amu^½ Å in mass-weighted distance, and give 0.76 eV to phonons, so the emission peaks at 2.88 eV. Of that relaxation, 0.27 eV is the correction for the cell's size, mostly for the ions' polarisation beyond it. The motion and its forces are only those within the cell. By the forces that set off that motion, the phonons' mean energy is 93 meV, and so the Huang–Rhys factor is 8.1. That makes the band 0.63 eV wide at half its height in the cold, and 0.64 eV at 300 K. The two states' parabolas cross 2.7 eV up, which is the classical barrier to capture without light. Any error in HSE06's gap passes into these energies. Stiff modes rule the phonons' mean energy, so the Huang–Rhys factor is a lower bound. This hybrid's light, as it's calculated here, wasn't checked against measurement.", "These further numbers aren't settled. A state at a charge of −1 isn't counted, since a carrier is held only weakly or loosely, and a distortion that wasn't calculated might trap it. If it is counted, then by HSE06's own states, at +1, 0 and −1, the uncounted state at a charge of −1 misses being stable by 0.11 eV. The energy of so spread an electron depends on the cell. At its one k-point, the perfect crystal's lowest empty level lies 0.18 eV above the conduction-band bottom, and the electron gains up to 0.15 eV by exchange with itself.", "In such a compound of Nb, HSE06's gap may be too wide as well as too narrow, and the levels' depths err with it."], "on DD-RSH-CAM": ["Our DFT code then relaxed the perfect cell and four of the defect's structures in DD-RSH-CAM, on the same lattice. The perfect cell's atoms moved by up to 0.15 Å, which gained 1.88 eV, and the defect's structures were given the same moves beforehand. The valence-band top and the gap of 4.82 eV are DD-RSH-CAM's by our DFT code for the crystal's own cell, whose atoms were relaxed likewise, but on a k-mesh and with its symmetry kept. That hardly changed the gap. DD-RSH-CAM's share of exact exchange falls from 100% at short range to 18% at long range, which is the inverse of the crystal's electronic permittivity, and is half way between at 0.3 Å. Where a band edge is made of d levels whose shell isn't full, DD-RSH-CAM's gap can be far too wide: by 1 to 3 eV in the monoxides from MnO to NiO (Liu et al., 2020, J. Phys.: Condens. Matter 32, 015502). In our tests it is 0.7 eV too wide in TiO₂, whose shell is empty, and in LiCoO₂, whose cobalt has no moment, it is 6.5 eV where HSE06 gives 4.2.", "At each structure's end our DFT code searched for a lower electronic state, with the net spin free. The atoms were held in that search, so it can miss a state that is lower only once they have moved. At a charge of −1 the state that counts is that search's, with opposed moments and no net spin, and lies 0.46 eV below the state with no net spin from which the search began, which is part of its gain on relaxing.", "With r²SCAN, VASP also relaxed the states that are stable or nearly so in a larger supercell, of 168 atoms whose images lie 12.8 Å apart, and corrected them likewise. That changed their energies by +0.02 eV at +1 and −0.05 eV at 0. DD-RSH-CAM wasn't run in that cell, and its energies at those charges are given the same changes. Any other charge takes the change of the nearest one that was repeated without a trapped carrier. Where its own electron is spread and not trapped, that state takes the change of the one without it.", "As the Fermi level rises through the gap, the defect's charge goes from +1 to 0, then −1. (+1/0) lies 4.07 eV above the valence-band top and 0.74 eV below the conduction-band bottom. (0/−1) lies 4.62 eV above the valence-band top and 0.19 eV below the conduction-band bottom.", "Counting from the valence-band top, the study from r²SCAN's energies, in HSE06's gap of 4.1 eV, has (+1/0) at 3.54 eV. That puts (+1/0) 0.52 eV below HSE06's conduction-band bottom. That study's energy at a charge of 0 isn't plain r²SCAN's, whose self-interaction tends to spread a carrier. The trapped electron's energy is taken from its orbital, as calculated in the same structure without that carrier.", "At a charge of +1, it has 1 O at 0.96 Å. At a charge of 0, with one unpaired electron and 73% of the atoms' spin on one Nb, it has 1 O at 0.96 Å. At a charge of −1, it has 1 O at 0.96 Å.", "The defect's own relaxation in DD-RSH-CAM gained 0.27 eV at +1, 0.40 eV at 0 and 0.78 eV at −1. With self-interaction taken out, the study in r²SCAN traps an electron 0.52 eV from the conduction-band bottom, at a charge of 0. Methods can differ by half an eV or more on such a carrier, even on one structure.", "From H₂ gas at 1000 K and 1 bar, whatever else that would form, H⁺ costs −3.27 eV with the Fermi level at the valence-band top.", "At a charge of 0 the defect can capture a hole from the valence-band top, which frees 4.07 eV. The atoms then move, by 1.3 amu^½ Å in mass-weighted distance, and give 0.89 eV to phonons, so the emission peaks at 3.18 eV. Of that relaxation, 0.28 eV is the correction for the cell's size, mostly for the ions' polarisation beyond it. The motion and its forces are only those within the cell. By the forces that set off that motion, the phonons' mean energy is 94 meV, and so the Huang–Rhys factor is 9.5. That makes the band 0.68 eV wide at half its height in the cold, and 0.70 eV at 300 K. The two states' parabolas cross 2.8 eV up, which is the classical barrier to capture without light. Any error in DD-RSH-CAM's gap passes into these energies. Stiff modes rule the phonons' mean energy, so the Huang–Rhys factor is a lower bound. This hybrid's light, as it's calculated here, wasn't checked against measurement.", "No starting structure put a second electron into the first one's distortion, so a state with two may lie lower than any here, which would deepen its level or add one."]}, "run_times": ["HSE06 single point, with a search for lower states, in our DFT code, 2 runs (70 to 71 atoms): 372 to 700 s each on 8 vCPUs (Intel Xeon).", "HSE06 relaxation, with a search for lower states, in our DFT code, 6 runs (70 to 71 atoms): 254 to 3,866 s each on 8 vCPUs (AMD EPYC, Intel Xeon).", "HSE06 band edges of the host in our DFT code (14 atoms): 23 s on 16 vCPUs (AMD EPYC).", "HSE06 relaxation of the host's own cell in our DFT code (14 atoms): 71 s on 8 vCPUs (AMD EPYC).", "HSE06 band edges of the host in our DFT code (14 atoms): 105 s on 8 vCPUs (Intel Xeon).", "DD-RSH-CAM single point, with a search for lower states, in our DFT code, 2 runs (70 to 71 atoms): 176 to 759 s each on 8 vCPUs (AMD EPYC, Intel Xeon).", "DD-RSH-CAM relaxation, with a search for lower states, in our DFT code, 6 runs (70 to 71 atoms): 1,022 to 8,485 s each on 8 vCPUs (Intel Xeon).", "DD-RSH-CAM band edges of the host in our DFT code (14 atoms): 26 s on 16 vCPUs (AMD EPYC).", "DD-RSH-CAM relaxation of the host's own cell in our DFT code (14 atoms): 243 s on 8 vCPUs (Intel Xeon).", "DD-RSH-CAM band edges of the host in our DFT code (14 atoms): 176 s on 8 vCPUs (Intel Xeon).", "HSE06 single point of a reference in our DFT code (2 atoms): 5 s on 8 vCPUs (AMD EPYC).", "DD-RSH-CAM single point of a reference in our DFT code (2 atoms): 8 s on 8 vCPUs (AMD EPYC).", "r²SCAN single point, with a search for lower states, in our DFT code, 3 runs (70 to 71 atoms): 39 to 82 s each on 8 vCPUs (AMD EPYC, Intel Xeon).", "r²SCAN single point of a reference in our DFT code (2 atoms): 4 s on 8 vCPUs (AMD EPYC)."]}